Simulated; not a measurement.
{"formula": "Ba4Au2AsP", "space_group": "P2/m", "property": "relaxed structure and formation energy", "method": {"name": "r²SCAN+rVV10", "program": "our DFT code", "known_error": "On compounds with a large volume per atom in our tests, it missed measured formation enthalpies by 0.06 eV per atom and volumes by 1.7% on average. Its competing phases and elements may have used any of our builds. Put on one zero, their energies agreed within 0.13 meV per atom in nine of ten, but about one magnetic run in fifty ended in another state."}, "notes": ["A learned potential took the relaxation's first steps, and DFT finished it. No distortion of lower symmetry was looked for, except any that an order of spins or orbitals brings, so the crystal may be unstable against one.", "The values with spin–orbit coupling rest on a further run, with no atom moved. All the others leave it out. In our tests on six compounds, our DFT code and VASP differed by 0.01 eV per atom on average in the coupling's effect on the formation energy.", "The hull is built from a list of measured and predicted phases of these elements, in the same method. Most of those were relaxed by a learned potential and then loosely by DFT, which in a few left the potential's cell as it was.", "In our tests the cohesive energies of 22 transition metals missed by 0.4 eV per atom on average, and a compound carries its elements' errors in proportion.", "A label such as Ba1 counts that element's sites, in the structure's order.", "The formation energy is relative to bcc Ba, fcc Au, grey As and black P (measured enthalpies usually start from red P or else from white P, which lies higher).", "Our list of phases has no other structure of this formula, so none was compared.", "With spin–orbit coupling a gap in r²SCAN+rVV10 is usually too narrow, so it needn't be nearer the real one than the gap without."], "caution": "Some of these results are doubtful; see the notes after them.", "values": {"formation_energy_eV_per_atom": -1.033, "energy_above_hull_meV_per_atom": 90, "cohesive_energy_eV_per_atom": 3.93, "band_gap_eV": 0.73, "gap_is_direct": false, "least_direct_gap_eV": 0.76, "density_g_per_cm3": 5.98, "volume_Å3_per_atom": 36.39, "magnetic_order": "none", "formation_energy_with_spin_orbit_eV_per_atom": -1.006, "band_gap_with_spin_orbit_eV": 0.63, "least_direct_gap_with_spin_orbit_eV": 0.63, "dimensions_of_bonding": 3, "is_polar": false, "nearest_neighbours_Å": {"Ba–P": 3.19, "Ba–As": 3.23, "Ba–Au": 3.4}, "neighbours": {"Ba1": "1 P at 3.19 Å, 2 As at 3.23 Å and 3 Au (2 at 3.41 and 1 at 3.44 Å)", "Ba2": "2 P at 3.20 Å, 1 As at 3.24 Å and 3 Au (1 at 3.40 and 2 at 3.44 Å)", "Au1": "6 Ba at 3.44 Å [octahedron]", "Au2": "6 Ba (2 at 3.40 and 4 at 3.41 Å) [octahedron]", "As": "6 Ba (4 at 3.23 and 2 at 3.24 Å) [AsBa₆ octahedron, angles 84 to 96°]", "P": "6 Ba (2 at 3.19 and 4 at 3.20 Å) [PBa₆ octahedron, angles 84 to 96°]"}, "lowest_mixture_of_other_formulas": [{"formula": "Ba8AuAs5", "space_group": "I-4", "share_of_atoms": 0.35, "formation_energy_eV_per_atom": -1.316, "structure_is_from": "Alexandria"}, {"formula": "Ba8AuP5", "space_group": "I-4", "share_of_atoms": 0.35, "formation_energy_eV_per_atom": -1.233, "structure_is_from": "Alexandria"}, {"formula": "BaAu2", "space_group": "P6/mmm", "share_of_atoms": 0.3, "formation_energy_eV_per_atom": -0.771, "structure_is_from": "the Materials Project"}], "energy_above_that_mixture_meV_per_atom": 90}, "structure": {"cell": {"a": 7.964, "b": 4.74, "c": 8.211, "beta": 110.1}, "sites": [["Ba", "2m", 0.2737, 0, 0.7541], ["Ba", "2n", 0.2749, 0.5, 0.2619], ["Au", "1a", 0, 0, 0], ["Au", "1f", 0, 0.5, 0.5], ["As", "1e", 0.5, 0.5, 0], ["P", "1g", 0.5, 0, 0.5]], "relaxed_in": "r²SCAN+rVV10", "before_relaxation": {"source": "a calculated one from the Alexandria database", "space_group": "P2/m", "cell": {"a": 8.272, "b": 4.766, "c": 8.281, "beta": 109.41}, "sites": [["Ba", "2m", 0.2792, 0, 0.7546], ["Ba", "2n", 0.2815, 0.5, 0.2652], ["Au", "1a", 0, 0, 0], ["Au", "1f", 0, 0.5, 0.5], ["As", "1e", 0.5, 0.5, 0], ["P", "1g", 0.5, 0, 0.5]]}}, "notes_on_the_results": {"notes": ["Through its 2 As and 1 P, Ba1 shares edges with 3 Ba, and corners with 9 Ba (Ba–P/As–Ba 94 to 180°). Through its 1 As and 2 P, Ba2 shares edges with 3 Ba, and corners with 9 Ba (Ba–P/As–Ba 94 to 180°). That count leaves out Au.", "No moments survive from a start with parallel spins.", "The band gap is indirect, from the zone-boundary point k = (0.5, 0, 0) to the zone-boundary point k = (0, 0.5, 0.5). The least direct gap lies at the zone-boundary point k = (0.5, 0, 0). Here k is in the reciprocal axes of the conventional cell.", "At its size, the gap in r²SCAN+rVV10 is typically 20 to 40% too narrow, by our tests, and can be under half the real one."]}, "run_times": {"relaxation_and_ground_state": ["The learned potential PET-MAD, first guess at the structure, which DFT may not use (8 atoms): 22 s on 4 vCPUs (AMD EPYC).", "Our DFT code, r²SCAN+rVV10 single point, 2 runs (8 atoms): 12 s (48 k-points) and 17 s (32 k-points, spin-polarised) on 4 vCPUs (AMD EPYC).", "Our DFT code, r²SCAN+rVV10 relaxation (8 atoms, 32 k-points, 6 steps): 21 s on 4 vCPUs (AMD EPYC).", "Our DFT code, r²SCAN+rVV10 relaxation (8 atoms, 140 k-points, 5 steps): 28 s on 16 vCPUs (AMD EPYC).", "Our DFT code, r²SCAN+rVV10 single point with band energies, 2 runs (8 atoms, 80 k-points): 8 s (bands at 61 k-points) and 14 s (bands at 139 k-points) on 16 vCPUs (AMD EPYC).", "Our DFT code, r²SCAN+rVV10+SOC single point with band energies, 2 runs (8 atoms, 48 k-points): 12 s (bands at 11 k-points) and 22 s (with a search for the band edges over many further k-points) on 16 vCPUs (AMD EPYC).", "Together these used 27 vCPU-minutes."]}}